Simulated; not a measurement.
{"formula": "K4Cu3Br10", "space_group": "I4/mmm", "property": "electric field gradients and quadrupole couplings", "method": {"name": "r²SCAN+U+rVV10 (U = 3 eV on Cu)", "program": "dft", "known_error": "In our tests on 74 crystals, none a known magnet or with a U, 83 quadrupole couplings lay typically 10% from the measured ones, but small ones can be far off, and in four salts with nearly degenerate d orbitals Fe's Mössbauer splittings were mostly 1.6 to 3 times too large."}, "notes": ["The gradients are those of the magnetic state, whose order, uneven filling of the orbitals or slight distortion can give a site a gradient or an asymmetry that the structure's symmetry forbids. An NQR line leaves out the hyperfine field of that order, which would split it.", "The remaining notes are on the crystal's structure and ground state.", "r²SCAN+U+rVV10 can choose the wrong magnetic order, or give one to a crystal that really has none."], "caution": "Some of these results are doubtful; see the notes after them.", "values": {"sites": null}, "structure": {"cell": {"a": 5.051, "c": 36.461}, "sites": [["K", "4e", 0, 0, 0.3004], ["K", "4e", 0, 0, 0.4315], ["Cu", "2a", 0, 0, 0], ["Cu", "4e", 0, 0, 0.1417], ["Br", "4c", 0, 0.5, 0], ["Br", "4e", 0, 0, 0.0692], ["Br", "4e", 0, 0, 0.2115], ["Br", "8g", 0, 0.5, 0.1374]], "relaxed_in": "r²SCAN+U+rVV10 (U = 3 eV on Cu)", "starting_structure": "a calculated one from the Alexandria database"}, "ground_state": {"method": "r²SCAN+U+rVV10", "program": "dft", "energy_above_hull_meV_per_atom": 40, "magnetic_order": "ferromagnetic", "kind_of_order_is_decided_in_this_method": false}, "notes_on_the_results": {"notes": ["The gradients are for atoms at rest. Vzz is the tensor's principal value of largest size, in 10²¹ V/m², and η its asymmetry. C_Q is the size of eQVzz/h, for ⁶³Cu, which has spin 3/2 and Q = −220 mb (Stone, IAEA, INDC(NDS)-0833, 2021). A site's number counts its element's sites in the structure's order. None is given as a value, since a gradient at Cu didn't settle.", "The gradient at Cu1 didn't settle, since its Vzz of about +1.01 changes by 0.39 on a coarser mesh of k-points.", "At Cu2, Vzz = −2.26 along c (towards a neighbouring Br) and η = 0, so ⁶³Cu has C_Q = 12.0 MHz and its NQR line at 6.02 MHz.", "By Löwdin's projections, Cu2's d orbitals hold 9.67 electrons, and dxy + dx²−y² − (dxz + dyz)/2 − dz² is −0.04, with z along the axis of Vzz. These counts move charge from anions to cations, so they compare only between sites with like neighbours, and to about 0.03 electron. A positive imbalance makes Vzz more positive, but uneven p orbitals, which aren't counted, often outweigh it.", "Vzz at other sites: K1 −0.44, K2 +0.05, Br1 +44.7, Br2 +46.3, Br3 +21.0, Br4 +43.1.", "At another element's site that isn't called unsure, a coarser mesh of k-points may change the gradient by up to a quarter, or by 0.04 × 10²¹ V/m² where it is small.", "The remaining notes are on the crystal's structure and ground state.", "The magnetic order is undecided, since the lowest states are too close to rank with confidence.", "The crystal comes out as a metal with its U, which suits insulators: a U favours moments, and an order of charges or orbitals that would open a gap can be missed."]}, "run_times": {"this_property": ["r²SCAN+U+rVV10 single point with electric field gradients, 2 runs (17 atoms, spin-polarised): 1.9 min (200 k-points) and 2.2 min (400 k-points) on 16 vCPUs (Intel Xeon).", "r²SCAN+U+rVV10 single point (17 atoms, 200 k-points, spin-polarised): 36 s on 16 vCPUs (AMD EPYC).", "Together these used 74 vCPU-minutes."]}}